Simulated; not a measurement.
{"material": "amorphous Ge₂₄As₁₀Sb₈Te₅₈", "nominal_atomic_percent": {"As": 10.0, "Ge": 24.0, "Sb": 8.0, "Te": 58.0}, "how_its_cells_were_made": "A learned potential (a NEP) cooled 6 melts of about 100 atoms (starting temperature 1200 K) at 0.7 K/ps, under 0.3 GPa, and another, PET-MAD, annealed them. VASP, in r²SCAN+rVV10 without spin, then relaxed each glass's atoms and volume at 0 K. The melts were cooled under a load, which was chosen to bring six trial glasses near their measured densities. So fast a quench leaves more disorder than a real glass has, and the composition may really crystallise or unmix.", "cell": "Number 3 of 6. One cell's values scatter about the glass's.", "atoms_in_the_cell": {"As": 10, "Ge": 24, "Sb": 8, "Te": 58}, "structure": {"method": "A learned potential's quench, last relaxed in r²SCAN+rVV10 by our DFT code.", "cubic_cell_side_angstrom": 14.912, "positions_angstrom": {"As": [[9.57, 4.7, 9.25], [4.07, 11.72, 3.66], [12.0, 12.24, 14.85], [6.19, 11.6, 4.97], [13.16, 10.22, 13.89], [9.91, 7.94, 2.28], [4.39, 6.4, 1.77], [5.49, 11.5, 1.69], [14.82, 5.67, 8.51], [9.95, 10.96, 0.38]], "Ge": [[1.74, 6.19, 4.06], [3.82, 14.19, 3.72], [8.34, 12.23, 13.74], [10.43, 2.86, 1.91], [8.24, 6.48, 5.73], [4.23, 2.19, 10.28], [4.35, 6.03, 12.33], [5.29, 14.27, 7.92], [13.24, 2.48, 9.61], [14.9, 11.08, 8.03], [4.4, 8.67, 13.5], [1.43, 11.68, 12.65], [13.95, 11.39, 11.82], [1.46, 5.58, 14.65], [2.19, 11.41, 9.15], [11.74, 6.46, 1.57], [0.31, 4.05, 12.0], [12.27, 13.82, 8.79], [0.42, 7.7, 5.68], [2.83, 2.47, 4.07], [4.07, 5.77, 5.22], [4.77, 14.38, 13.83], [5.66, 10.9, 10.6], [7.06, 4.57, 9.58]], "Sb": [[12.5, 6.26, 13.93], [8.43, 13.94, 10.48], [5.1, 9.98, 6.79], [10.59, 14.52, 4.0], [6.16, 3.0, 6.14], [13.97, 0.44, 2.33], [6.96, 7.58, 10.31], [7.15, 9.66, 3.37]], "Te": [[6.79, 1.92, 9.54], [12.45, 13.75, 11.49], [4.46, 0.65, 1.59], [8.19, 6.04, 3.14], [11.21, 8.72, 12.97], [14.55, 13.68, 7.58], [2.07, 7.08, 7.63], [5.67, 13.42, 11.17], [3.85, 4.49, 14.55], [12.83, 4.8, 10.77], [8.92, 4.21, 0.29], [1.06, 6.76, 12.4], [3.51, 9.42, 10.2], [4.54, 8.23, 4.0], [3.23, 1.4, 12.58], [9.75, 11.63, 11.48], [9.71, 7.27, 9.76], [5.55, 4.13, 3.57], [6.87, 13.8, 1.81], [2.16, 13.4, 10.76], [14.48, 0.96, 11.34], [10.78, 12.02, 7.63], [13.22, 9.92, 9.7], [7.28, 10.52, 8.6], [3.55, 4.74, 10.07], [7.04, 5.41, 12.22], [6.07, 6.09, 7.16], [14.83, 3.15, 7.64], [3.46, 12.32, 7.03], [9.13, 11.94, 2.66], [11.44, 8.72, 4.25], [0.55, 3.89, 3.78], [8.71, 1.63, 3.46], [8.93, 9.03, 5.85], [3.35, 3.43, 6.63], [6.12, 7.74, 0.41], [12.85, 1.27, 4.75], [13.15, 6.71, 6.72], [1.9, 7.49, 1.6], [11.15, 1.28, 8.55], [0.17, 10.31, 5.52], [11.96, 4.46, 3.24], [3.67, 11.22, 14.69], [6.87, 9.53, 12.51], [5.85, 0.21, 5.34], [11.67, 0.95, 0.64], [14.51, 3.78, 14.68], [10.73, 4.24, 13.06], [9.13, 13.85, 6.39], [3.03, 0.8, 8.38], [0.98, 11.78, 1.41], [6.61, 1.43, 13.48], [1.55, 0.05, 4.68], [9.83, 4.62, 6.64], [0.68, 13.66, 14.3], [8.99, 0.06, 13.12], [13.22, 12.46, 2.4], [13.59, 8.23, 2.18]]}}, "density": {"method": "The volume that VASP's r²SCAN+rVV10 gave after the learned potential's quench.", "known_error": "It was about 4% under the measured density in 32 chalcogenide glasses and films.", "g_per_cm3": 5.44}, "thermal_conductivity": {"method": "Calculated by the harmonic theory of Allen and Feldman, in r²SCAN+rVV10 without spin, by our plane-wave PAW DFT code. That relaxed the cell's atoms again at its volume, to 0.003 eV/Å, and found its force constants by perturbation theory, at 300 eV and Γ. They were interpolated to 4×4×4 wavevectors. The long-ranged forces of the Born charges are left out in this cell, where the filled and empty levels at that k-point, which may be a defect's, lie within 0.5 eV, and the levels there are smeared by 0.05 eV. A mode's diffusivity sums its couplings to the others by the heat flux, and we gave that sum's delta function a Gaussian's standard deviation of 0.29 meV, which is four spacings of the lower half of the modes. The modes have Bose–Einstein statistics, and the structure is frozen at every temperature. Anharmonicity, the long free paths of sound waves, any electrons' heat and a film's interfaces are left out.", "known_error": "It usually reads low, and it failed its check on changes. For about 35 chalcogenide glasses and films at room temperature, it gave a median of about 0.75 of the measured value, and 0.6 to 1.15 for eight in ten. Most bulk selenides read about 0.7, as did Ge₂Sb₂Te₅, the best-measured film, while one laboratory's films and two Te-rich glasses mostly read high. It followed the changes among bulk Ge–Ga–Se glasses, but among like tellurides it did worse than assuming none. Other temperatures are unchecked, and many such glasses soften or crystallise below 600 K.", "at_300_k_w_per_m_k": 0.143, "along_x_y_and_z_at_300_k_w_per_m_k": [0.134, 0.139, 0.154], "by_temperature_w_per_m_k": {"100 K": 0.134, "150 K": 0.139, "200 K": 0.141, "250 K": 0.142, "300 K": 0.143, "400 K": 0.143, "500 K": 0.143, "600 K": 0.144}}, "run_times": ["r²SCAN+rVV10 relaxation, perturbation theory and Allen–Feldman sums in our DFT code (100 atoms): 3,022 s on 16 vCPUs (AMD EPYC)."]}